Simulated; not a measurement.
{"formula": "Li2VWO6", "space_group": "P1", "property": "refractive index and optical absorption", "method": {"name": "r²SCAN+U by independent particles, moved to HSE06's gap, without excitons, local fields, phonons or spin–orbit coupling", "program": "dft", "known_error": "We have no test on magnets, and in our tests on 54 other crystals with direct gaps over 1.2 eV, it missed the refractive index measured below the gap by 3% on average."}, "notes": ["Spin–orbit coupling, which is left out, narrows the band gap by an estimated 0.06 eV, and may move the onsets by as much.", "The onsets share the error of HSE06's gap. In our tests on seven magnetic oxides of Ti or V, HSE06's gap was 0.9 to 2.2 eV wider than the measured one.", "The remaining notes are on the crystal's structure and ground state.", "r²SCAN+U can choose the wrong magnetic order, or give one to a crystal that really has none.", "A U can give moments to a compound with one d electron that really has none, as it does the metal SrVO₃, and VO₂, whose ions really pair."], "caution": "Some of these results are doubtful; see the notes after them.", "structure": {"cell": {"a": 4.976, "b": 5.06, "c": 5.365, "alpha": 61.03, "beta": 62.71, "gamma": 61.02}, "sites": [["Li", "1a", 0, 0, 0], ["Li", "1a", 0.4707, 0.5031, 0.5051], ["V", "1a", 0.7751, 0.8016, 0.6528], ["W", "1a", 0.2522, 0.3025, 0.1481], ["O", "1a", 0.0591, 0.4073, 0.8532], ["O", "1a", 0.1606, 0.9163, 0.3437], ["O", "1a", 0.423, 0.639, 0.8589], ["O", "1a", 0.5401, 0.1505, 0.3565], ["O", "1a", 0.6708, 0.0285, 0.8529], ["O", "1a", 0.9099, 0.5415, 0.3559]], "relaxed_in": "r²SCAN+U (U = 1 eV on V and 3 eV on W)", "starting_structure": "a calculated one from the Alexandria database"}, "values": {"refractive_index_at_long_wavelengths": 2.23, "electronic_permittivity": 4.97, "refractive_index_at_589_nm": 2.32, "refractive_index_at_589_nm_by_polarisation": {"at 57° from c": 2.24, "at 31° from a": 2.36, "at 38° from b": 2.36}, "birefringence_at_long_wavelengths": 0.089, "birefringence_at_589_nm": 0.118, "abbe_number": 15, "onset_of_direct_absorption_at_1_per_μm_eV": 2.87, "onset_above_band_gap_eV": 0.13, "onset_of_direct_absorption_at_10_per_μm_eV": 3.72, "direct_absorption_at_589_nm_per_μm": 0, "efficiency_of_an_ideal_solar_cell_0.5_μm_thick_by_direct_absorption_percent": 5.4}, "ground_state": {"method": "r²SCAN+U", "program": "dft", "energy_above_hull_meV_per_atom": 34, "magnetic_order": "antiferromagnetic"}, "notes_on_the_results": {"notes": ["Every transition is moved up by 1.42 eV, which makes the least direct gap 2.83 eV, as in HSE06. The band gap in HSE06 is 2.74 eV, and without phonons nothing is absorbed between the two.", "The transition across r²SCAN+U's least direct gap is forbidden or nearly so: its Kane energy 2|p|²/m is under 0.01 eV. No transition at that point up to 3.0 eV higher has a mean Kane energy of 1 eV.", "Some polarisation reaches 1 per μm at 2.85 eV, and at 3.00 eV all of them do, a spread of 0.15 eV. The first polarisation lies at 32° from b and the last at 24° from c, 88° apart.", "Up to 10 eV, the mean ε₂, smoothed by 0.1 eV, has peaks of 0.74 at 3.1 eV, 1.7 at 4.1 eV and 7.9 at 6.5 eV.", "Sunlight (AM1.5G) offers 3.6 mA/cm² above the band gap of 2.74 eV, of which a film 500 nm thick on a mirror, with no reflection at its front, absorbs 2.4 by direct transitions. With only the radiative loss of a perfect absorber with that gap, a film's efficiency would be 5.4%. That is as uncertain as the absorption near the edge.", "The shift exceeds the gap that it corrects, so the strength of the absorption near the edge is uncertain. Where that absorption is strong, the index is uncertain too, even at long wavelengths. In a magnet one shift for all transitions is crude, and those within an ion's own shell, which colour many such crystals, are missing. If p, d or f levels of W form a band edge, spin–orbit coupling mixes them, which can brighten a weak or forbidden transition, though not one that parity forbids, and can shrink the spread between polarisations."]}, "run_times": {"this_property": ["HSE06 single point with band energies (20 atoms, 40 k-points, bands at 6 k-points, spin-polarised): 74 s on 16 vCPUs (Intel Xeon).", "r²SCAN+U single point with independent-particle optics (20 atoms, 192 k-points, 96-point k-mesh for the optics, 138 bands, k·p interpolation between the k-points, spin-polarised): 2.1 min on 16 vCPUs (Intel Xeon).", "r²SCAN+U single point with independent-particle optics (20 atoms, 192 k-points, 1 k-point for the optics, 45 empty bands, spin-polarised): 90 s on 16 vCPUs (Intel Xeon).", "Together these used 78 vCPU-minutes."]}}